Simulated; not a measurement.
{"formula": "BaMg2", "space_group": "P6_3/mmc", "property": "core-level shift in X-ray photoemission", "of": {"line": "Mg 2p", "reference": "magnesium, in space group 194"}, "method": {"name": "r²SCAN without spin–orbit coupling, with a core electron lifted to the Fermi level on one atom in a supercell of 36 atoms, and the valence electrons relaxed (ΔSCF). Our own script subtracts the reference crystal's result", "program": "VASP 6.6.1", "known_error": "In our tests on 43 lines of metals it missed the measured shifts by 0.3 eV on average, and Pd's and Pt's in intermetallics were about 0.6 too high."}, "notes": ["The sites of Mg are numbered as the structure lists them, and a value without a site is the mean over its atoms.", "A positive shift is a higher binding energy than the reference's. The initial-state part is from the level's depth in the ground state, and the screening part is positive where the hole is screened less well than in the reference. Satellites, vibrations and surfaces are left out.", "The level's depth is from the crystal's own cell, and the screening part from two runs of the supercell with the same settings, with the hole and without. There the hole's atom is a species of its own, and the others may have softer PAW files.", "The reference was calculated at its measured structure."], "caution": "The crystal's structure or ground state is in some doubt; see the notes after the results.", "values": {"binding_energy_from_the_fermi_level_eV": 49.2, "binding_energy_shift_eV": -0.3, "initial_state_part_eV": -0.2, "screening_part_eV": -0.1, "binding_energy_from_the_fermi_level_by_site_eV": {"Mg1": 49.03, "Mg2": 49.26}, "binding_energy_shift_by_site_eV": {"Mg1": -0.47, "Mg2": -0.24}, "initial_state_part_by_site_eV": {"Mg1": -0.38, "Mg2": -0.14}, "screening_part_by_site_eV": {"Mg1": -0.09, "Mg2": -0.1}, "counted_from": "the Fermi level", "reference_counted_from": "the Fermi level"}, "structure": {"cell": {"a": 6.677, "c": 10.549}, "sites": [["Ba", "4f", "1/3", "2/3", 0.0556], ["Mg", "2a", 0, 0, 0], ["Mg", "6h", 0.8403, 0.6806, 0.25]], "relaxed_in": "r²SCAN", "starting_structure": "a measured one from the Crystallography Open Database"}, "ground_state": {"method": "r²SCAN", "program": "our DFT code", "energy_above_hull_meV_per_atom": 0, "magnetic_order": "none"}, "notes_on_the_results": {"notes": ["The remaining notes are on the crystal's structure and ground state.", "Learned potentials relaxed some other structures of this formula and put them higher, and DFT didn't calculate them, so one may still be lower."]}, "run_times": {"this_property": ["VASP, r²SCAN ground state with its core levels, 2 runs: 19 s (2 atoms, 5,733 k-points) and 66 s (12 atoms, 320 k-points) on 16 vCPUs.", "VASP, r²SCAN ΔSCF core-level binding energy from a ground state and a core-hole run, 3 runs (36 atoms): from 2.1 min (48 k-points) to 3.9 min (3×3×3 k-mesh) on 16 vCPUs, summing to 9.2 min.", "Together these used 2.8 vCPU-hours.", "Its runs, timed or not, include those on its reference."]}}